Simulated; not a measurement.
{"formula": "Sc8C3O4N", "space_group": "R-3m", "property": "Bader charges", "method": {"name": "r²SCAN, with Bader's analysis of the density", "program": "our DFT code", "known_error": "In our tests on over 100 crystals, our DFT code's and VASP's mean charges of an element differed by 0.01 e in the median, and by about 0.3 e at most, in perchlorates, where our DFT code's match a calculation with all the electrons."}, "notes": ["A Bader charge is not an oxidation state: in a salt it's usually smaller, and in an alloy it also counts how the atoms share the space.", "Our own script averages the atoms' charges, and gives any maximum of the density on a bond between two like atoms of a non-metal or metalloid to those atoms.", "Electrons between the atoms, as in an electride, count as an atom's unless the density has a maximum there."], "values": {"mean_charges_e": {"Sc": 1.8, "C": -2.15, "O": -1.5, "N": -1.92}, "mean_basin_volumes_Å3": {"Sc": 9.1, "C": 15.8, "O": 13.3, "N": 14.3}}, "structure": {"cell": {"a": 6.427, "c": 15.742}, "sites": [["Sc", "6c", 0, 0, 0.2475], ["Sc", "18h", 0.166, 0.834, 0.0872], ["C", "9d", 0.5, 0, 0.5], ["O", "3a", 0, 0, 0], ["O", "9e", 0.5, 0, 0], ["N", "3b", 0, 0, 0.5]], "relaxed_in": "r²SCAN", "starting_structure": "a calculated one from the Alexandria database"}, "ground_state": {"method": "r²SCAN", "program": "our DFT code", "energy_above_hull_meV_per_atom": 2, "magnetic_order": "none"}, "run_times": {"this_property": ["Our DFT code, r²SCAN single point with Bader charges (16 atoms, 11×11×11 k-mesh): 18 s on 16 vCPUs (AMD EPYC)."]}}